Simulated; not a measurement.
{"formula": "YbAgGe", "space_group": "P-62m", "property": "plasma frequency and Fermi velocity", "method": {"name": "r²SCAN", "program": "The DFT code and BoltzTraP2 26.3.1", "known_error": "In our tests on 28 metals, its plasma frequencies missed the measured ones by 13% in the median and were mostly too high, most of all in the magnets Fe and FeSn, at 1.7 and 2.6 times the measured."}, "notes": ["BoltzTraP2 interpolated the bands from 11088 irreducible k-points. The sums over the Fermi surface are at 300 K, without spin–orbit coupling. The plasma frequency is Drude's, unscreened. All electrons are taken to have one mean free path λ, which isn't calculated. Correlations that make electrons heavier are left out.", "These are the figures of the magnetic order that is given, and can change much with that order.", "The remaining notes are on the crystal's structure and ground state.", "r²SCAN binds trivalent Yb too weakly, by about 0.6 eV for each Yb atom beyond its usual error, and divalent YbCl₂ by 0.4, in our tests against measurement. It also puts Yb's filled 4f levels too high, which narrows the gap of a compound of divalent Yb or closes it."], "caution": "The crystal's structure or ground state is in some doubt; see the notes after the results.", "values": {"plasma_frequency_eV": 2.82, "rms_fermi_velocity_1e5_m_per_s": 1.74, "resistivity_times_mean_free_path_1e-16_ohm_m2": 17.8, "lowest_plasma_frequency_eV": 2.46, "highest_plasma_frequency_eV": 3.42, "resistivity_times_mean_free_path_along_best_axis_1e-16_ohm_m2": 12.5, "resistivity_times_mean_free_path_along_worst_axis_1e-16_ohm_m2": 22.5, "spin_polarisation_of_current_percent": 27}, "structure": {"cell": {"a": 7.108, "c": 4.239}, "sites": [["Yb", "3f", 0.4215, 0, 0], ["Ag", "3g", 0.7535, 0, 0.5], ["Ge", "1a", 0, 0, 0], ["Ge", "2d", "1/3", "2/3", 0.5]], "relaxed_in": "r²SCAN", "starting_structure": "a measured one from the Crystallography Open Database"}, "ground_state": {"method": "r²SCAN", "program": "dft", "energy_above_hull_meV_per_atom": 0, "magnetic_order": "ferromagnetic", "kind_of_order_is_decided_in_this_method": false}, "notes_on_the_results": {"notes": ["The plasma frequency is 2.46 eV in the ab plane and 3.42 along c, with a root mean square of 2.82.", "The resistivity times λ is 22.5 × 10⁻¹⁶ Ω m² in the ab plane and 12.5 along c, with a harmonic mean of 17.8.", "The mean plasma frequency is 2.25 eV for the majority spin and 1.70 eV for the minority spin, which add in squares. In these sums the two spins have 0.25 and 1.82 states per eV and atom, with root-mean-square velocities of 3.95 and 1.12 × 10⁵ m/s. With one relaxation time, the current's spin polarisation is 27%, in favour of the majority spin.", "The remaining notes are on the crystal's structure and ground state.", "The magnetic order is undecided, since the lowest states are too close to rank with confidence. DFT often gives a metal weak moments that the real one lacks, so this one's may not be real.", "Spin–orbit coupling takes the ground state's density of states at the Fermi level from 1.73 to 2.12 per eV per atom. So large a change may come from a sharp peak, and is then unreliable.", "Spin–orbit coupling takes the ground state's largest spin moment from 0.39 to 0.24 μB."]}, "run_times": {"this_property": ["r²SCAN single point with band energies, 43 runs (9 atoms, 576 k-points, spin-polarised): from 1.9 min (bands at 48 k-points) to 4.6 min (bands at 515 k-points) on 16 vCPUs, summing to 2.1 h.", "BoltzTraP2, band interpolation and Boltzmann transport, 5 runs (9 atoms, 21 bands): from 10 s (48 irreducible k-points) to 43 s (1,540 irreducible k-points) on 4 vCPUs (AMD EPYC), summing to 89 s.", "BoltzTraP2, band interpolation and Boltzmann transport, 2 runs (9 atoms, 21 bands): 2.1 min (4,123 irreducible k-points) and 20 min (11,088 irreducible k-points) on 32 vCPUs.", "Together these used 46 vCPU-hours."]}}